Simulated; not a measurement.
{"formula": "Ti2BiSb", "space_group": "Pbcm", "property": "orbital make-up of the electronic states", "method": {"name": "r²SCAN, with Löwdin's projections of the states", "program": "our DFT code", "known_error": "In our tests on 61 crystals, our DFT code and VASP agreed within 0.05 eV on a centre and 1 point on a share nine times in ten, but another choice of orbitals often changes a share by 10 to 60% of itself, and typically moves a centre by 0.1 eV, or by 0.3 for an early metal's d and 0.7 for a metal's p."}, "notes": ["Our DFT code projects the states on free atoms' orbitals, made orthogonal by Löwdin's method, and our own script averages over energy, so counts and shares are approximate.", "A shell's centre is the mean energy of the middle 80% of its filled states, over all its element's atoms, and its marks are the means around their 10% and 90% points. Its count includes its share of the bonds, so a formally empty shell has one too.", "Energies are from the Fermi level, and states are counted down to −17 eV. A shell may have gaps between its marks, so its centre is a mean and needn't be a level. Weight in a distant band can pull a mark far out, and the centre too.", "Densities of states are of both spins, and are converged to about 5%, except beside narrow peaks and in dips. Those at the Fermi level are averaged over about 0.1 eV, so beside a steep edge they take in its tail.", "The rest of the states lies in shells that aren't named, such as most elements' outer s, or in no orbital, as between the atoms. Most metals' empty p shells aren't projected on, so their neighbours' counts and shares take in part of that weight.", "These states are calculated without spin–orbit coupling, which would split Bi 6p and Sb 5p.", "The remaining notes are on the crystal's structure and ground state.", "r²SCAN can give a metal moments that are too large, or that the real one lacks, and can choose the wrong order."], "values": {"filled_shells": {"Ti 3d": {"electrons_per_atom": 2.9, "centre_eV": -1.78, "lower_mark_eV": -4.7, "upper_mark_eV": -0.2}, "Bi 6s": {"electrons_per_atom": 1.7, "centre_eV": -11.34, "lower_mark_eV": -12.1, "upper_mark_eV": -9.4}, "Bi 6p": {"electrons_per_atom": 3.7, "centre_eV": -2.91, "lower_mark_eV": -4.8, "upper_mark_eV": -1.5}, "Sb 5s": {"electrons_per_atom": 1.6, "centre_eV": -9.92, "lower_mark_eV": -10.6, "upper_mark_eV": -8.2}, "Sb 5p": {"electrons_per_atom": 3.8, "centre_eV": -3.2, "lower_mark_eV": -4.9, "upper_mark_eV": -1.9}}, "states_at_the_fermi_level_per_eV_per_atom": 0.66, "mean_states_per_eV_per_atom_in_ranges_from_the_fermi_level": {"−1.5 to 0 eV": 0.47, "−0.3 to 0 eV": 0.74, "0 to 0.3 eV": 0.7, "0 to 1.5 eV": 1.47}, "shares_at_the_fermi_level_percent": {"Ti 3d": 93, "Bi 6p": 2, "Sb 5p": 1, "the rest": 4}, "states_at_the_fermi_level_per_eV_per_atom_of_its_element": {"Ti 3d": 1.23, "Bi 6s": 0.001, "Bi 6p": 0.049, "Sb 5s": 0.002, "Sb 5p": 0.033}}, "structure": {"cell": {"a": 8.21, "b": 7.142, "c": 6.267}, "sites": [["Ti", "4c", 0.1117, 0.25, 0], ["Ti", "4c", 0.64, 0.25, 0], ["Bi", "4d", 0.3766, 0.0888, 0.25], ["Sb", "4d", 0.1247, 0.576, 0.25]], "relaxed_in": "r²SCAN", "starting_structure": "a calculated one from the Alexandria database"}, "ground_state": {"method": "r²SCAN", "program": "our DFT code", "energy_above_hull_meV_per_atom": 18, "magnetic_order": "antiferromagnetic"}, "notes_on_the_results": {"notes": ["Within 1.5 eV of the Fermi level the density of states, per eV and atom and averaged over about 0.1 eV, is highest (2.02) at +1.15 eV. Within 1.5 eV of the Fermi level it is lowest (0.26) at −1.10 eV."]}, "run_times": {"this_property": ["Our DFT code, r²SCAN single point with density of states (32 atoms, 90 k-points, 396-point k-mesh for the density of states, spin-polarised): 18 min on 16 vCPUs (Intel Xeon)."]}}